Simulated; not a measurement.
{"formula": "RbIO4", "space_group": "I4_1/a", "property": "band gap under pressure", "method": {"name": "r²SCAN, from cells of slightly less and more volume with the shape and atoms relaxed, at 0 K", "program": "dft", "known_error": "In our tests of r²SCAN on nine mostly stiff crystals without moments, the gap's dE/d ln V was on average 1.0 eV from the measured one and its dE/dP 7 meV per GPa, though a soft crystal's error per GPa can be many times that."}, "notes": ["The slopes leave out spin–orbit coupling, which can change them.", "The remaining notes are on the crystal's structure and ground state.", "The gap in r²SCAN is typically 20 to 30% too narrow, by our tests."], "caution": "Some of these results are doubtful; see the notes after them.", "values": {"gap_slope_with_pressure_meV_per_GPa": -4.5, "gap_slope_with_log_volume_eV": 0.1, "least_direct_gap_slope_with_log_volume_eV": 0.12, "hydrostatic_bulk_modulus_GPa": 22.8}, "structure": {"origin_choice": 2, "cell": {"a": 5.954, "c": 12.894}, "sites": [["Rb", "4a", 0, 0.25, 0.125], ["I", "4b", 0, 0.25, 0.625], ["O", "16f", 0.1263, 0.0386, 0.7027]], "relaxed_in": "r²SCAN", "starting_structure": "a measured one from the Crystallography Open Database"}, "ground_state": {"method": "r²SCAN", "program": "dft", "energy_above_hull_meV_per_atom": 93, "band_gap_eV": 3.26, "band_gap_with_spin_orbit_eV": 3.27, "magnetic_order": "none"}, "notes_on_the_results": {"notes": ["With 2% less and more volume (steps of 0.02 in ln V), and the shape and atoms relaxed, the pressure changes by +0.48 and −0.43 GPa, which is a bulk modulus of 22.8 GPa. Each 1% of volume changes a by 0.30% and c by 0.41%.", "The r²SCAN gap changes by −2 meV when squeezed and by +2 meV when stretched, so dE/d ln V is 0.10 eV and dE/dP is −4.5 meV per GPa.", "The least direct gap changes by −2 meV when squeezed and by +3 meV when stretched, so its dE/d ln V is 0.12 eV and its dE/dP is −5.4 meV per GPa.", "A slope of under 1 eV in the volume is within the method's error, so even its sign is unsure."]}, "run_times": {"this_property": ["r²SCAN relaxation in a fixed cell, 5 runs (12 atoms, 200 k-points): from 6 s (1 step) to 10 s (3 steps) on 16 vCPUs (AMD EPYC), summing to 39 s.", "r²SCAN single point with band energies, 3 runs (12 atoms, bands at 38 k-points): from 9 s (4×4×4 k-mesh) to 9 s (36 k-points) on 4 vCPUs (AMD EPYC), summing to 27 s.", "Together these used 12 vCPU-minutes."]}}